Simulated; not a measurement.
{"formula": "Sr6CuRu2O12", "space_group": "C2/m", "property": "infrared spectrum", "method": {"name": "r²SCAN, from the harmonic vibrations at Γ and the Born charges, with those charges from Berry phases, and with the electronic permittivity in HSE06", "program": "dft", "known_error": "In our tests of r²SCAN on 200 measured infrared and Raman lines of 41 crystals, half of the frequencies were within 1.6% and nine in ten within 7%, soft ones worst, but no intensity was compared with a measurement; none of those tests was on a magnet."}, "notes": ["In our tests HSE06's electronic permittivity was 5% below the measured one in MnO, and 7 to 25% below PBEsol+U's in four oxides.", "By symmetry, the optical modes are 17Ag + 10Bg, seen in Raman spectra alone; and 13Au + 20Bu, seen in infrared spectra alone.", "Only a few kinds of bond are examined in naming a mode's motion, so it may also stretch others.", "The lines are at their harmonic, transverse frequencies. Stability away from Γ wasn't calculated. Intensities are areas, averaged over directions and for a mole of the formula as it's written. A relative one has the largest as 100, and is null where symmetry forbids the line. Brackets give the direction of the field that is absorbed. Only the main shares of the kinetic energy are given.", "The remaining notes are on the crystal's structure and ground state.", "r²SCAN can choose the wrong magnetic order, or give one to a crystal that really has none."], "caution": "Some of these results are doubtful; see the notes after them.", "values": {"infrared_active_lines": 33, "strongest_line_cm-1": 628, "its_intensity_km_per_mol": 4060, "total_intensity_km_per_mol": 21173, "highest_polar_longitudinal_frequency_cm-1": 778, "lines": [{"frequency_cm-1": 71, "symmetry": "Bu (⊥ b)", "relative_intensity": 0, "raman_active": false, "kinetic_energy": "Sr 51%, O 41%"}, {"frequency_cm-1": 84, "symmetry": "Bg", "relative_intensity": null, "raman_active": true, "kinetic_energy": "Sr 72%, O 28%"}, {"frequency_cm-1": 94, "symmetry": "Au (∥ b)", "relative_intensity": 0, "raman_active": false, "kinetic_energy": "Sr 55%, O 45%"}, {"frequency_cm-1": 94, "symmetry": "Ag", "relative_intensity": null, "raman_active": true, "kinetic_energy": "Sr 63%, O 24%"}, {"frequency_cm-1": 100, "symmetry": "Au (∥ b)", "relative_intensity": 3, "raman_active": false, "kinetic_energy": "Sr 58%, O 32%"}, {"frequency_cm-1": 106, "symmetry": "Bg", "relative_intensity": null, "raman_active": true, "kinetic_energy": "Sr 76%, O 16%"}, {"frequency_cm-1": 108, "symmetry": "Ag", "relative_intensity": null, "raman_active": true, "kinetic_energy": "Sr 97%"}, {"frequency_cm-1": 110, "symmetry": "Bg", "relative_intensity": null, "raman_active": true, "kinetic_energy": "Sr 95%"}, {"frequency_cm-1": 112, "symmetry": "Ag", "relative_intensity": null, "raman_active": true, "kinetic_energy": "Sr 99%"}, {"frequency_cm-1": 120, "symmetry": "Bu (⊥ b)", "relative_intensity": 1, "raman_active": false, "kinetic_energy": "Sr 88%"}, {"frequency_cm-1": 130, "symmetry": "Au (∥ b)", "relative_intensity": 6, "raman_active": false, "kinetic_energy": "Sr 54%, O 33%"}, {"frequency_cm-1": 135, "symmetry": "Bu (⊥ b)", "relative_intensity": 19, "raman_active": false, "kinetic_energy": "Sr 55%, O 23%"}, {"frequency_cm-1": 143, "symmetry": "Bu (⊥ b)", "relative_intensity": 0, "raman_active": false, "kinetic_energy": "Sr 76%, O 18%"}, {"frequency_cm-1": 148, "symmetry": "Au (∥ b)", "relative_intensity": 1, "raman_active": false, "kinetic_energy": "Sr 53%, O 44%"}, {"frequency_cm-1": 149, "symmetry": "Ag", "relative_intensity": null, "raman_active": true, "kinetic_energy": "Sr 82%"}, {"frequency_cm-1": 153, "symmetry": "Bu (⊥ b)", "relative_intensity": 1, "raman_active": false, "kinetic_energy": "Sr 84%"}, {"frequency_cm-1": 156, "symmetry": "Au (∥ b)", "relative_intensity": 12, "raman_active": false, "kinetic_energy": "O 77%, Sr 15%"}, {"frequency_cm-1": 157, "symmetry": "Ag", "relative_intensity": null, "raman_active": true, "kinetic_energy": "Sr 94%"}, {"frequency_cm-1": 163, "symmetry": "Bg", "relative_intensity": null, "raman_active": true, "kinetic_energy": "O 61%, Sr 38%"}, {"frequency_cm-1": 170, "symmetry": "Bu (⊥ b)", "relative_intensity": 2, "raman_active": false, "kinetic_energy": "Sr 55%, O 35%"}, {"frequency_cm-1": 181, "symmetry": "Ag", "relative_intensity": null, "raman_active": true, "kinetic_energy": "O 55%, Sr 34%"}, {"frequency_cm-1": 189, "symmetry": "Bg", "relative_intensity": null, "raman_active": true, "kinetic_energy": "O 59%, Ru 30%"}, {"frequency_cm-1": 196, "symmetry": "Au (∥ b)", "relative_intensity": 2, "raman_active": false, "kinetic_energy": "Cu 47%, O 36%"}, {"frequency_cm-1": 197, "symmetry": "Bu (⊥ b)", "relative_intensity": 13, "raman_active": false, "kinetic_energy": "Sr 44%, Ru 22%, O 22%"}, {"frequency_cm-1": 203, "symmetry": "Ag", "relative_intensity": null, "raman_active": true, "kinetic_energy": "Sr 99%"}, {"frequency_cm-1": 207, "symmetry": "Bu (⊥ b)", "relative_intensity": 2, "raman_active": false, "kinetic_energy": "Cu 54%, O 30%"}, {"frequency_cm-1": 218, "symmetry": "Ag", "relative_intensity": null, "raman_active": true, "kinetic_energy": "O 52%, Ru 33%"}, {"frequency_cm-1": 218, "symmetry": "Bu (⊥ b)", "relative_intensity": 1, "raman_active": false, "kinetic_energy": "Cu 55%, Sr 27%"}, {"frequency_cm-1": 234, "symmetry": "Bg", "relative_intensity": null, "raman_active": true, "kinetic_energy": "O 90%"}, {"frequency_cm-1": 235, "symmetry": "Ag", "relative_intensity": null, "raman_active": true, "kinetic_energy": "Ru 46%, O 43%"}, {"frequency_cm-1": 242, "symmetry": "Bg", "relative_intensity": null, "raman_active": true, "kinetic_energy": "O 95%"}, {"frequency_cm-1": 253, "symmetry": "Au (∥ b)", "relative_intensity": 22, "raman_active": false, "kinetic_energy": "O 72%, Cu 18%"}, {"frequency_cm-1": 255, "symmetry": "Bu (⊥ b)", "relative_intensity": 10, "raman_active": false, "kinetic_energy": "O 83%"}, {"frequency_cm-1": 256, "symmetry": "Ag", "relative_intensity": null, "raman_active": true, "kinetic_energy": "O 90%"}, {"frequency_cm-1": 293, "symmetry": "Au (∥ b)", "relative_intensity": 10, "raman_active": false, "kinetic_energy": "O 85%"}, {"frequency_cm-1": 294, "symmetry": "Bu (⊥ b)", "relative_intensity": 32, "raman_active": false, "kinetic_energy": "O 85%"}, {"frequency_cm-1": 305, "symmetry": "Au (∥ b)", "relative_intensity": 0, "raman_active": false, "kinetic_energy": "O 100%"}, {"frequency_cm-1": 324, "symmetry": "Ag", "relative_intensity": null, "raman_active": true, "kinetic_energy": "O 69%, Ru 29%"}, {"frequency_cm-1": 341, "symmetry": "Bg", "relative_intensity": null, "raman_active": true, "kinetic_energy": "O 87%"}, {"frequency_cm-1": 350, "symmetry": "Bg", "relative_intensity": null, "raman_active": true, "kinetic_energy": "O 79%, Ru 19%"}, {"frequency_cm-1": 356, "symmetry": "Bu (⊥ b)", "relative_intensity": 21, "raman_active": false, "kinetic_energy": "O 68%, Ru 25%"}, {"frequency_cm-1": 361, "symmetry": "Au (∥ b)", "relative_intensity": 17, "raman_active": false, "kinetic_energy": "O 84%"}, {"frequency_cm-1": 365, "symmetry": "Au (∥ b)", "relative_intensity": 13, "raman_active": false, "kinetic_energy": "O 83%"}, {"frequency_cm-1": 371, "symmetry": "Bu (⊥ b)", "relative_intensity": 31, "raman_active": false, "kinetic_energy": "O 85%"}, {"frequency_cm-1": 383, "symmetry": "Ag", "relative_intensity": null, "raman_active": true, "kinetic_energy": "O 92%"}, {"frequency_cm-1": 391, "symmetry": "Bu (⊥ b)", "relative_intensity": 25, "raman_active": false, "kinetic_energy": "O 81%, Ru 16%"}, {"frequency_cm-1": 403, "symmetry": "Bu (⊥ b)", "relative_intensity": 2, "raman_active": false, "kinetic_energy": "O 97%"}, {"frequency_cm-1": 412, "symmetry": "Ag", "relative_intensity": null, "raman_active": true, "kinetic_energy": "O 85%"}, {"frequency_cm-1": 446, "symmetry": "Ag", "relative_intensity": null, "raman_active": true, "kinetic_energy": "O 99%", "motion": "stretches Cu–O"}, {"frequency_cm-1": 461, "symmetry": "Bu (⊥ b)", "relative_intensity": 31, "raman_active": false, "kinetic_energy": "O 94%", "motion": "stretches Cu–O"}, {"frequency_cm-1": 503, "symmetry": "Bu (⊥ b)", "relative_intensity": 50, "raman_active": false, "kinetic_energy": "O 92%", "motion": "stretches Ru–O"}, {"frequency_cm-1": 525, "symmetry": "Ag", "relative_intensity": null, "raman_active": true, "kinetic_energy": "O 89%", "motion": "stretches Ru–O"}, {"frequency_cm-1": 527, "symmetry": "Bu (⊥ b)", "relative_intensity": 6, "raman_active": false, "kinetic_energy": "O 98%", "motion": "stretches Ru–O"}, {"frequency_cm-1": 556, "symmetry": "Bg", "relative_intensity": null, "raman_active": true, "kinetic_energy": "O 82%, Ru 18%", "motion": "stretches Ru–O and Cu–O"}, {"frequency_cm-1": 570, "symmetry": "Ag", "relative_intensity": null, "raman_active": true, "kinetic_energy": "O 99%", "motion": "stretches Ru–O"}, {"frequency_cm-1": 628, "symmetry": "Au (∥ b)", "relative_intensity": 100, "raman_active": false, "kinetic_energy": "O 92%", "motion": "stretches Ru–O"}, {"frequency_cm-1": 651, "symmetry": "Bu (⊥ b)", "relative_intensity": 82, "raman_active": false, "kinetic_energy": "O 89%", "motion": "stretches Ru–O"}, {"frequency_cm-1": 672, "symmetry": "Au (∥ b)", "relative_intensity": 2, "raman_active": false, "kinetic_energy": "O 98%", "motion": "stretches Ru–O"}, {"frequency_cm-1": 743, "symmetry": "Ag", "relative_intensity": null, "raman_active": true, "kinetic_energy": "O 92%", "motion": "stretches Ru–O and Cu–O"}, {"frequency_cm-1": 761, "symmetry": "Bu (⊥ b)", "relative_intensity": 2, "raman_active": false, "kinetic_energy": "O 100%", "motion": "stretches Ru–O"}]}, "structure": {"cell": {"a": 16.701, "b": 5.567, "c": 6.819, "beta": 114.04}, "sites": [["Sr", "4i", 0.113, 0, 0.709], ["Sr", "4i", 0.2083, 0, 0.2877], ["Sr", "4i", 0.4522, 0, 0.7166], ["Cu", "2a", 0, 0, 0], ["Ru", "4i", 0.3334, 0, 0.0013], ["O", "4e", 0.25, 0.25, 0], ["O", "4i", 0.0536, 0, 0.3208], ["O", "4i", 0.2791, 0, 0.6807], ["O", "4i", 0.3854, 0, 0.3205], ["O", "8j", 0.0873, 0.2601, -0.0005]], "relaxed_in": "r²SCAN", "starting_structure": "a guess, made by putting other elements into another crystal's structure, and relaxing or resizing it with learned potentials"}, "ground_state": {"method": "r²SCAN", "program": "dft", "energy_above_hull_meV_per_atom": 0, "magnetic_order": "antiferromagnetic"}, "notes_on_the_results": {"notes": ["The second strongest line, at 651 cm⁻¹, is 82% as strong as the strongest, so a small error could make them change places.", "The Born charges, as means over directions and each element's atoms, are 2.53 for Sr, 2.16 for Cu, 6.22 for Ru and −2.48 for O. A line's dipole needn't follow from the mean Born charges, since their principal values run from 2.02 to 3.05 for Sr and from −6.17 to −1.16 for O.", "The remaining notes are on the crystal's structure and ground state.", "Without a U, the gap in r²SCAN of a compound with moments on an open d shell can be several times too narrow.", "The ground state leaves out spin–orbit coupling, which is strong on Ru, and can change or remove the moments, and with them the order and any gap."]}, "run_times": {"this_property": ["r²SCAN finite-difference Γ-point phonons with their ground state (42 atoms, 36 k-points, spin-polarised): 12 min on 16 vCPUs (AMD EPYC).", "r²SCAN single point with Berry-phase polarisation, 40 runs (42 atoms, 7×7×7 k-mesh, spin-polarised): 2.6 to 22 min each on 16 vCPUs, summing to 4.6 h.", "HSE06 single point (42 atoms, 24 k-points, spin-polarised): 62 s on 16 vCPUs (AMD EPYC).", "HSE06 DFPT permittivity and Born charges with their ground state (42 atoms, 24 k-points, further k-points of its own for the field's response, spin-polarised): 18 min on 32 vCPUs (AMD EPYC).", "Together these used 86 vCPU-hours."]}}